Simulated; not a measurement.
{"formula": "MgCrF5", "space_group": "P2_12_12_1", "property": "orbital make-up of the electronic states", "method": {"name": "r²SCAN+U (U = 1 eV on Cr), with Löwdin's projections of the states", "program": "our DFT code", "known_error": "In our tests on eleven compounds of Cr to Ni, VASP's U, which acts on other orbitals than our DFT code's, gave the d states 1 to 9 points more of the valence edge, in one made the lowest empty state another band's, and moved the d states' centre up by up to 0.4 eV and the anion's p down by up to 0.6 in the five where those were compared, while another choice of orbitals often changes a share by 10 to 60% of itself."}, "notes": ["Our DFT code projects the states on free atoms' orbitals, made orthogonal by Löwdin's method, and our own script averages over energy, so counts and shares are approximate.", "A shell's centre is the mean energy of the middle 80% of its filled states, over all its element's atoms, and its marks are the means around their 10% and 90% points. Its count includes its share of the bonds, so a formally empty shell has one too.", "What a shell has below the lowest energy that is counted, as in the 2s bands of N, O and F, is left out, so its count can be short.", "Energies are from the valence-band top, and states are counted down to −12 eV. A shell may have gaps between its marks, so its centre is a mean and needn't be a level. Weight in a distant band can pull a mark far out, and the centre too.", "The U lowers the filled states of the shell that it acts on and raises the empty ones, so these figures depend on its size.", "The shares of the highest filled and the lowest empty state are means over any states that are degenerate with them. Those within 0.3 eV can differ, since a flatter band nearby can outweigh that state.", "The rest of the states lies in shells that aren't named, such as most elements' outer s, or in no orbital, as between the atoms. Most metals' empty p shells aren't projected on, so their neighbours' counts and shares take in part of that weight.", "The remaining notes are on the crystal's structure and ground state.", "In our tests on five chlorides and bromides, the gap in r²SCAN with a U was up to 1.5 eV too narrow. We have tested no fluoride, whose gap may be several eV too narrow.", "r²SCAN+U can choose the wrong magnetic order, or give one to a crystal that really has none."], "caution": "The crystal's structure or ground state is in some doubt; see the notes after the results.", "structure": {"cell": {"a": 4.754, "b": 5.442, "c": 12.291}, "sites": [["Mg", "4a", 0.2451, 0.1604, 0.1128], ["Cr", "4a", 0.2414, 0.8487, 0.8974], ["F", "4a", 0.071, 0.5511, 0.8631], ["F", "4a", 0.0717, 0.8438, 0.0471], ["F", "4a", 0.0716, 0.5326, 0.6405], ["F", "4a", 0.0868, 0.8482, 0.4516], ["F", "4a", 0.1008, 0.1216, 0.2592]], "relaxed_in": "r²SCAN+U (U = 1 eV on Cr)", "starting_structure": "a guess, made by putting other elements into another crystal's structure, and relaxing or resizing it with learned potentials"}, "values": {"filled_shells": {"Cr 3d": {"electrons_per_atom": 3.8, "centre_eV": -2.09, "lower_mark_eV": -5.4, "upper_mark_eV": -0.1}, "F 2p": {"electrons_per_atom": 5.7, "centre_eV": -3.71, "lower_mark_eV": -5.5, "upper_mark_eV": -2.1}}, "shares_within_0.3_eV_of_the_valence_band_top_percent": {"Cr 3d": 65, "F 2p": 31, "the rest": 4}, "shares_within_0.3_eV_of_the_conduction_band_bottom_percent": {"Cr 3d": 76, "F 2p": 16, "the rest": 8}, "shares_of_the_highest_filled_state_percent": {"Cr 3d": 63, "F 2p": 34, "the rest": 3}, "shares_of_the_lowest_empty_state_percent": {"Cr 3d": 77, "F 2p": 14, "the rest": 9}, "other_spins_edge_below_the_valence_band_top_eV": 1.97, "other_spins_edge_above_the_conduction_band_bottom_eV": 1.2, "top_and_bottom_have_opposite_spins": false}, "ground_state": {"method": "r²SCAN+U", "program": "our DFT code", "energy_above_hull_meV_per_atom": 43, "magnetic_order": "ferromagnetic", "kind_of_order_is_decided_in_this_method": false}, "notes_on_the_results": {"notes": ["The remaining notes are on the crystal's structure and ground state.", "The magnetic order is undecided, since the lowest states are too close to rank with confidence.", "The gap depends on the order: in r²SCAN+U and on the same k-points, another state, with opposed spins and no net moment, has a gap that is 0.09 eV wider."]}, "run_times": {"this_property": ["Our DFT code, r²SCAN+U single point with density of states (28 atoms, 90 k-points, 600-point k-mesh for the density of states, spin-polarised): 1.9 min on 16 vCPUs (AMD EPYC)."]}}